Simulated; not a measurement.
{"material": "amorphous SiO₂/largely crystalline HfO₂ with an oxide layer of 75% Y and 25% Sr", "family": "dipole layers between amorphous silica and largely crystalline hafnia", "design": {"dopant": "Sr", "codopant": "Y", "share": 75}, "added_cations_1e14_per_cm2": {"Sr": 1.81, "Y": 5.44}, "method": "Learned potentials made this structure. NEP89 quenched the two films, and PET-MAD relaxed them, and then, with every mass set to 25 u, melted the middle of the stack at 5000 K, held it at 3200 K for 4.5 ps, cooled it to 1400 K in 9 ps and then to 100 K, and relaxed it. r²SCAN at 500 eV (PAW, Γ point, dipole correction) then relaxed it for up to 12 steps, towards 0.12 eV/Å. Atoms tagged 0 stayed where the potentials put them, and those tagged 2 moved as one body. The undoped stacks' and crystalline oxides' values were calculated beforehand in the DFT code, with the same PAW files. A threshold shift is the vacuum step of a blank, which is the same stack with a layer of HfO₂, less this stack's.", "check_against_measurements": "This method missed its check: for six elements, differences between mean shifts were 0.32 V off, where 0.25 was allowed and predicting no change gives 0.44. That supports a large change's direction, and not its size. The other quantities are unchecked. Measured with Sr alone, in other stacks: the most negative of five caps of unknown dose (Kirsch et al., Applied Physics Letters, 2008), whose shifts were 0.25 to 0.6 V in size (Sivasubramani et al., VLSI Symposium 2007). Measured with Y alone, in other stacks: −0.14 V for 0.1 nm of its oxide, and −0.22 V for 0.7 nm (Zheng et al., IEEE Transactions on Electron Devices, 2022).", "limits": "There is no silicon channel, gate metal or fixed charge, and the layer was put at the interface by hand. The potentials have no explicit long-range electrostatics. PET-MAD's energies favour large dipoles more than r²SCAN's do, so it probably exaggerates differences between layers. The slab's free faces can set its gap. The melt's height is fixed by an assumed volume for each oxide, which the added thickness mostly repeats.", "note": "This is one small glass. Its step scatters from glass to glass by 0.6 to 1.2 V, depending on the layer, so only the mean of many is a prediction. A state's shares are as the DFT code divides it among the atoms, and another division would give other shares.", "zero_of_the_shifts": "The blank only adds HfO₂ to HfO₂, which should shift nothing, yet its vacuum step lies 0.26 ± 0.05 V from that of the stack with no layer, for an unknown cause. So the zero of these shifts is unsure by about that much, and those from the blank were mostly more negative than the measured ones.", "threshold_shift_of_all_cells_V": {"mean": -0.587, "standard_error": 0.08, "cells": 128, "mean_from_the_stack_with_no_layer": -0.322}, "r2SCAN": {"vacuum_step_hafnia_less_silica_eV": -0.505, "slab_gap_eV": 3.523, "highest_filled_state_shares": {"O": 0.94, "Si": 0.01, "Hf": 0.01, "Y": 0.03, "Sr": 0.01}, "lowest_empty_state_shares": {"O": 0.64, "Si": 0.14, "Hf": 0.01, "Y": 0.2, "Sr": 0.02}, "threshold_shift_V": -0.917, "largest_force_left_eV_per_angstrom": 0.133, "dopants": {"Sr": {"effective_coordination_number": 5.9, "oxygen_bond_angstrom": 2.619, "share_of_its_oxygens_on_Si": 0.38, "share_of_its_oxygens_on_Hf": 0.54}, "Y": {"effective_coordination_number": 4.38, "oxygen_bond_angstrom": 2.207, "share_of_its_oxygens_on_Si": 0.35, "share_of_its_oxygens_on_Hf": 0.5}}, "Si_O_Si_bridges": 45, "oxygens_on_one_Si": 6, "O_O_bonds": 0}, "structure_from_the_learned_potentials": {"cell_angstrom": [10.5, 10.5, 29.0], "elements": "O O Si O O O O O O Si Si O Si Si Si O O O Si O O O Si O O O Si Si O O Si O O O Si O Si O O Si O O O O O Si O Si O Si Si O O Si Si Si O O O O O Si O O O O Si Si O O O O Hf Hf O Hf O O Hf O Hf O O Hf Hf O Hf O Hf O O O O O O Hf O O O O O Hf O Hf O O Hf Hf O O Hf O O O O O O O O O Hf O O O O Hf O O Hf Hf Hf O O Hf O Hf Hf O O O O O Hf O O Y O O O O O O Y O O Y Sr O Y Y Y O Sr", "tags": "1000010001111101010001000001111010010001110111011001110010010001001010101112121211112221212222111111221111212121222121221211221211112222222211221111111111111111111", "positions_angstrom": [[5.254, 4.4, 10.048], [2.27, 1.735, 8.276], [4.449, 5.534, 6.079], [8.019, 7.15, 5.086], [8.524, 3.012, 6.31], [9.872, 2.293, 13.732], [5.318, 6.712, 5.338], [0.569, 9.319, 8.526], [6.514, 10.289, 7.576], [2.738, 0.749, 9.513], [2.558, 7.691, 11.892], [5.911, 8.619, 9.704], [9.339, 1.634, 12.366], [1.334, 10.45, 12.168], [6.81, 8.898, 8.394], [9.115, 2.701, 11.087], [5.598, 1.404, 5.713], [8.35, 9.003, 9.037], [6.651, 0.181, 5.978], [6.735, 7.722, 7.284], [9.37, 0.597, 7.73], [1.872, 0.019, 10.644], [8.494, 4.187, 7.423], [1.124, 5.967, 8.202], [9.398, 8.479, 6.777], [2.342, 7.92, 7.055], [1.857, 1.486, 6.688], [10.066, 3.494, 10.039], [2.502, 3.848, 12.133], [2.891, 6.488, 12.984], [6.255, 1.188, 12.508], [7.057, 4.287, 8.124], [7.283, 5.013, 11.588], [2.818, 5.676, 5.985], [5.484, 4.293, 8.468], [10.457, 5.097, 10.39], [4.62, 2.615, 6.211], [8.17, 0.663, 5.541], [8.886, 5.684, 7.007], [5.5, 8.892, 11.285], [1.557, 8.805, 12.58], [6.421, 8.018, 12.289], [1.88, 10.378, 6.456], [5.641, 10.484, 11.567], [0.959, 2.704, 10.298], [1.384, 5.7, 9.757], [4.791, 5.529, 7.674], [3.31, 4.846, 13.129], [5.673, 1.182, 13.984], [1.972, 9.331, 7.69], [1.638, 6.504, 6.735], [6.032, 2.62, 11.782], [10.239, 0.302, 12.003], [5.914, 4.205, 11.533], [9.27, 1.555, 6.406], [6.573, 7.714, 5.664], [1.786, 7.007, 10.622], [0.367, 1.914, 6.129], [4.869, 4.063, 5.479], [4.896, 4.852, 12.67], [4.868, 2.918, 7.813], [9.285, 6.987, 6.125], [3.149, 9.836, 8.682], [6.854, 8.59, 19.59], [9.59, 3.572, 8.451], [6.321, 9.27, 5.192], [2.461, 3.243, 10.637], [9.541, 9.507, 8.033], [3.46, 1.982, 10.368], [3.066, 2.214, 5.891], [2.572, 4.597, 9.734], [0.346, 6.641, 5.733], [5.034, 4.605, 19.74], [8.364, 4.934, 19.73], [10.201, 0.58, 20.258], [3.148, 0.744, 22.377], [4.885, 0.265, 18.203], [8.398, 9.835, 21.898], [4.954, 9.414, 19.752], [6.647, 7.43, 23.911], [10.358, 1.882, 18.485], [6.983, 3.611, 19.099], [1.519, 8.403, 17.885], [6.499, 1.747, 18.558], [10.148, 5.991, 22.388], [3.144, 4.617, 23.862], [8.401, 3.326, 23.484], [4.96, 8.004, 18.175], [4.899, 8.578, 23.482], [6.632, 0.52, 20.248], [1.399, 7.107, 22.096], [4.896, 1.862, 22.091], [4.898, 7.109, 22.093], [3.146, 9.867, 23.845], [6.692, 6.397, 15.984], [8.509, 9.811, 19.681], [10.224, 2.394, 16.618], [1.383, 0.478, 18.265], [8.481, 6.102, 18.058], [10.203, 8.57, 19.842], [10.146, 7.429, 23.911], [3.148, 5.99, 22.388], [3.165, 0.434, 20.23], [1.236, 4.643, 19.793], [6.408, 1.931, 16.611], [10.138, 5.95, 20.246], [6.647, 5.994, 22.385], [3.138, 1.536, 18.427], [10.152, 2.177, 23.905], [3.259, 1.793, 16.432], [8.398, 8.581, 23.483], [4.644, 2.744, 19.09], [8.403, 4.586, 21.905], [1.402, 1.861, 22.086], [1.393, 9.833, 21.898], [6.59, 5.823, 20.293], [6.65, 9.873, 23.854], [3.636, 9.285, 14.941], [4.903, 9.834, 21.899], [10.153, 4.619, 23.862], [1.479, 9.585, 19.75], [3.148, 2.174, 23.911], [10.292, 7.148, 16.172], [3.15, 8.369, 19.86], [4.893, 4.583, 21.906], [4.897, 3.326, 23.486], [8.682, 8.782, 17.813], [6.648, 4.62, 23.856], [3.187, 6.94, 18.161], [6.893, 7.802, 17.53], [10.246, 7.296, 18.201], [3.148, 5.508, 20.209], [8.396, 7.11, 22.094], [10.15, 0.742, 22.378], [6.648, 2.18, 23.907], [1.398, 8.577, 23.482], [6.648, 0.744, 22.379], [3.15, 7.427, 23.914], [10.147, 9.871, 23.853], [8.399, 1.861, 22.091], [8.443, 0.952, 18.349], [1.781, 2.956, 18.908], [1.401, 3.326, 23.484], [1.398, 4.582, 21.903], [0.46, 10.383, 15.383], [8.211, 6.838, 11.805], [4.521, 5.346, 18.019], [2.066, 0.917, 13.175], [3.098, 4.328, 14.6], [6.333, 9.059, 16.045], [3.269, 6.995, 16.184], [1.317, 5.854, 18.242], [4.92, 7.621, 14.901], [7.874, 0.964, 12.652], [9.864, 3.549, 19.5], [1.544, 8.586, 15.543], [8.602, 0.724, 15.605], [3.949, 8.393, 11.47], [8.8, 5.801, 15.509], [1.274, 1.826, 14.965], [4.906, 0.335, 15.768], [8.982, 6.51, 13.617], [4.816, 3.895, 16.112]]}, "structure_after_r2SCAN": {"cell_angstrom": [10.5, 10.5, 29.0], "elements": "O O Si O O O O O O Si Si O Si Si Si O O O Si O O O Si O O O Si Si O O Si O O O Si O Si O O Si O O O O O Si O Si O Si Si O O Si Si Si O O O O O Si O O O O Si Si O O O O Hf Hf O Hf O O Hf O Hf O O Hf Hf O Hf O Hf O O O O O O Hf O O O O O Hf O Hf O O Hf Hf O O Hf O O O O O O O O O Hf O O O O Hf O O Hf Hf Hf O O Hf O Hf Hf O O O O O Hf O O Y O O O O O O Y O O Y Sr O Y Y Y O Sr", "tags": "1000010001111101010001000001111010010001110111011001110010010001001010101112121211112221212222111111221111212121222121221211221211112222222211221111111111111111111", "positions_angstrom": [[5.211, 4.506, 10.026], [2.27, 1.735, 8.276], [4.449, 5.534, 6.079], [8.019, 7.15, 5.086], [8.524, 3.012, 6.31], [10.034, 2.35, 13.615], [5.318, 6.712, 5.338], [0.569, 9.319, 8.526], [6.514, 10.289, 7.576], [2.717, 0.732, 9.501], [2.601, 7.692, 11.806], [5.935, 8.628, 9.708], [9.378, 1.653, 12.342], [1.344, 10.466, 12.103], [6.81, 8.898, 8.394], [9.124, 2.675, 11.038], [5.598, 1.404, 5.713], [8.356, 8.985, 9.036], [6.651, 0.181, 5.978], [6.735, 7.722, 7.284], [9.37, 0.597, 7.73], [1.753, -0.004, 10.537], [8.494, 4.187, 7.423], [1.124, 5.967, 8.202], [9.398, 8.479, 6.777], [2.342, 7.92, 7.055], [1.857, 1.486, 6.688], [10.088, 3.484, 10.028], [2.555, 3.856, 12.055], [2.932, 6.459, 12.842], [6.289, 1.343, 12.374], [7.057, 4.287, 8.124], [7.284, 5.146, 11.499], [2.818, 5.676, 5.985], [5.484, 4.293, 8.468], [10.495, 5.075, 10.375], [4.62, 2.615, 6.211], [8.17, 0.663, 5.541], [8.886, 5.684, 7.007], [5.504, 8.957, 11.272], [1.651, 8.825, 12.54], [6.423, 8.063, 12.277], [1.88, 10.378, 6.456], [5.696, 10.54, 11.541], [0.974, 2.685, 10.282], [1.413, 5.675, 9.742], [4.791, 5.529, 7.674], [3.335, 4.845, 13.068], [5.537, 1.647, 13.733], [1.972, 9.331, 7.69], [1.638, 6.504, 6.735], [6.21, 2.679, 11.464], [10.224, 0.255, 12.038], [5.963, 4.266, 11.455], [9.27, 1.555, 6.406], [6.573, 7.714, 5.664], [1.816, 7.023, 10.541], [0.367, 1.914, 6.129], [4.869, 4.063, 5.479], [4.963, 4.779, 12.69], [4.868, 2.918, 7.813], [9.285, 6.987, 6.125], [3.149, 9.836, 8.682], [7.389, 8.661, 19.149], [9.59, 3.572, 8.451], [6.321, 9.27, 5.192], [2.484, 3.208, 10.59], [9.541, 9.507, 8.033], [3.479, 1.938, 10.34], [3.066, 2.214, 5.891], [2.579, 4.554, 9.664], [0.346, 6.641, 5.733], [5.577, 4.678, 19.289], [8.894, 5.029, 19.298], [10.715, 0.656, 19.851], [3.682, 0.831, 21.939], [5.391, 0.331, 17.805], [8.931, 9.922, 21.46], [5.481, 9.47, 19.327], [7.18, 7.517, 23.474], [10.898, 1.974, 18.163], [7.527, 3.7, 18.656], [2.07, 8.46, 17.457], [7.015, 1.833, 18.154], [10.681, 6.078, 21.95], [3.677, 4.704, 23.424], [8.935, 3.414, 23.047], [5.498, 8.066, 17.699], [5.433, 8.665, 23.044], [7.155, 0.584, 19.818], [1.933, 7.194, 21.658], [5.43, 1.949, 21.653], [5.432, 7.196, 21.656], [3.679, 9.955, 23.407], [7.239, 6.495, 15.574], [9.039, 9.891, 19.264], [10.728, 2.5, 16.319], [1.911, 0.551, 17.887], [9.024, 6.186, 17.605], [10.737, 8.656, 19.394], [10.68, 7.516, 23.473], [3.682, 6.078, 21.95], [3.7, 0.48, 19.821], [1.769, 4.75, 19.366], [6.902, 1.957, 16.213], [10.669, 6.059, 19.798], [7.18, 6.081, 21.947], [3.654, 1.628, 18.078], [10.685, 2.264, 23.467], [3.735, 1.849, 16.095], [8.932, 8.668, 23.045], [5.185, 2.79, 18.763], [8.936, 4.673, 21.467], [1.936, 1.948, 21.648], [1.927, 9.92, 21.46], [7.123, 5.915, 19.847], [7.184, 9.96, 23.416], [4.165, 9.34, 14.536], [5.437, 9.921, 21.461], [10.686, 4.706, 23.424], [2.03, 9.631, 19.325], [3.681, 2.261, 23.474], [10.814, 7.208, 15.726], [3.698, 8.422, 19.416], [5.427, 4.67, 21.468], [5.431, 3.414, 23.048], [9.227, 8.891, 17.367], [7.182, 4.707, 23.418], [3.742, 6.964, 17.691], [7.455, 7.882, 17.118], [10.804, 7.375, 17.763], [3.694, 5.598, 19.754], [8.93, 7.197, 21.656], [10.683, 0.829, 21.94], [7.181, 2.267, 23.47], [1.932, 8.664, 23.045], [7.181, 0.831, 21.942], [3.684, 7.514, 23.476], [10.681, 9.958, 23.415], [8.933, 1.948, 21.654], [8.969, 1.039, 17.972], [2.303, 3.03, 18.56], [1.934, 3.413, 23.046], [1.932, 4.669, 21.465], [0.99, 10.459, 15.114], [8.26, 6.966, 11.578], [5.046, 5.339, 17.539], [2.207, 1.015, 12.882], [3.064, 4.245, 14.499], [6.911, 9.183, 15.643], [3.801, 7.003, 15.725], [1.851, 5.921, 17.79], [5.519, 7.706, 14.552], [7.883, 1.044, 12.671], [10.402, 3.653, 19.132], [2.065, 8.666, 15.138], [9.155, 0.538, 15.454], [3.97, 8.427, 11.374], [9.315, 5.851, 15.122], [1.709, 2.018, 14.727], [5.354, 0.377, 15.47], [9.275, 6.622, 13.221], [5.227, 3.836, 15.532]]}, "run_times": ["melt and quench of 2 cells with the learned potential PET-MAD, 64 runs (163 atoms): 2,223 to 6,086 s each on 4 vCPUs (AMD EPYC, Intel Xeon).", "r²SCAN relaxation, 128 runs (163 atoms): 107 to 1,267 s each on 16 vCPUs (AMD EPYC, Intel Xeon).", "HSE06 single point, 4 runs (163 atoms): 440 to 743 s each on 16 vCPUs (AMD EPYC)."]}